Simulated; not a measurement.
{"formula": "La2AgBi4", "space_group": "P-4m2", "property": "Bader charges", "method": {"name": "r²SCAN+rVV10, with Bader's analysis of the density", "program": "our DFT code", "known_error": "In our tests on over 100 crystals, our DFT code's and VASP's mean charges of an element differed by 0.01 e in the median, and by about 0.3 e at most, in perchlorates, where our DFT code's match a calculation with all the electrons."}, "notes": ["Sites are numbered by element in the order of the structure's list, and are given only where an element's atoms differ by 0.05 e or more.", "A Bader charge is not an oxidation state: in a salt it's usually smaller, and in an alloy it also counts how the atoms share the space.", "Our own script averages the atoms' charges, and gives any maximum of the density on a bond between two like atoms of a non-metal or metalloid to those atoms.", "Electrons between the atoms, as in an electride, count as an atom's unless the density has a maximum there.", "The values leave out spin–orbit coupling."], "values": {"mean_charges_e": {"La": 1.48, "Ag": -0.48, "Bi": -0.62}, "charges_of_unlike_sites_e": {"Bi1": -0.5, "Bi2": -0.51, "Bi3": -0.74}, "mean_basin_volumes_Å3": {"La": 24.1, "Ag": 22.8, "Bi": 36.2}}, "structure": {"cell": {"a": 4.637, "c": 10.032}, "sites": [["La", "2g", 0, 0.5, 0.2356], ["Ag", "1a", 0, 0, 0], ["Bi", "1c", 0.5, 0.5, 0.5], ["Bi", "1d", 0, 0, 0.5], ["Bi", "2g", 0, 0.5, 0.8403]], "relaxed_in": "r²SCAN+rVV10", "starting_structure": "a calculated one from the Alexandria database"}, "ground_state": {"method": "r²SCAN+rVV10", "program": "our DFT code", "energy_above_hull_meV_per_atom": 53, "magnetic_order": "none"}, "run_times": {"this_property": ["Our DFT code, r²SCAN+rVV10 single point with Bader charges (7 atoms, 432 k-points): 31 s on 4 vCPUs (AMD EPYC)."]}}